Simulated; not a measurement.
{"formula": "TaRu7", "space_group": "P-6m2", "property": "dilute substitutional solute", "of": {"solute": "As"}, "method": {"name": "r²SCAN supercell, relaxed in a fixed cell and corrected for its strain", "program": "dft", "known_error": "In pure non-magnetic metals, plain r²SCAN missed 22 measured heats of solution by 0.13 eV on average and up to 0.5, 32 changes of volume by 0.6 Å³ and up to 3.8, with transition metals' the worst, and 18 bindings with a vacancy by 0.07 eV and up to 0.2, and all three heats at saturation were 0.3 to 0.7 eV too high; no compound was checked."}, "notes": ["One atom of As took the place of one of Ru or Ta in a supercell of 48 atoms that repeats every 9.5 Å, and the atoms were relaxed in the fixed cell. Each of four unlike sites was calculated.", "No site between the atoms was calculated. Each relaxation kept its starting symmetry, so a lower form with less would have been missed. Zero-point motion and the entropy of vibrations are left out.", "An element's sites are numbered in the order in which the structure lists them.", "The values leave out spin–orbit coupling."], "structure": {"cell": {"a": 5.467, "c": 4.331}, "sites": [["Ta", "1a", 0, 0, 0], ["Ru", "1d", "1/3", "2/3", 0.5], ["Ru", "3j", 0.4965, 0.5035, 0], ["Ru", "3k", 0.8284, 0.1716, 0.5]], "relaxed_in": "r²SCAN", "starting_structure": "an ordered model of a disordered alloy, made by putting other elements into a structure from the Materials Project or the Crystallography Open Database and relaxing it with the learned potential PET-OMat"}, "values": {"replaces": "Ru", "site": ["Ru", "3j", 0.4965, 0.5035, 0], "heat_of_solution_from_its_element_eV": -0.26, "chemical_potential_of_the_replaced_atom_for_that_heat_from_its_element_eV": 0.0, "heat_of_solution_at_saturation_eV": 0.86, "change_of_volume_Å3_per_solute_atom": 1.2}, "ground_state": {"method": "r²SCAN", "program": "dft", "energy_above_hull_meV_per_atom": 39, "magnetic_order": "none"}, "notes_on_the_results": {"notes": ["Its heat of solution on Ru2 is −0.26 eV, counted from black As (space group Cmce, not its usual form), so dissolving it gives off heat. That is for the growth of the host that favours the solute most, with a chemical potential, counted from the element at 0 K, of 0.00 eV for Ru, in equilibrium with solid Ta₃Ru₅ (structure by analogy). It would be −0.08 eV on Ru3, 0.53 eV on Ta and 0.86 eV on Ru1, in the growth that favours each. At saturation the heat on Ru2 is 0.86 eV, with chemical potentials, counted from the elements at 0 K, of −1.11 eV for As and 0.00 eV for Ru, in equilibrium with elemental Ru and solid Ta₂Ru₅As (structure by analogy). That heat depends on how stable solid Ta₂Ru₅As really is, for which only a predicted structure was used. The higher that is, the less dissolves. The host lies 39 meV per atom above its competing phases, which set the chemical potentials. Its own atoms' are on average that much higher, and one element's may be several times that, which would shift the heats.", "Relaxing moves the nearest atoms: 10 Ru by 0.03 Å outwards on average; 2 Ta by 0.04 Å outwards on average. By the cell's stress and the host's bulk modulus, each atom of As would swell the crystal by 1.2 Å³, or 8% of a mean atom's volume. No moment was put on the solute."]}, "run_times": {"this_property": ["Choice of a supercell: 2 s on 16 vCPUs (AMD EPYC).", "r²SCAN single point, 2 runs (8 atoms, 1,296 k-points): 54 to 67 s each on 4 vCPUs.", "r²SCAN single point, 9 runs: from 8 s (8 atoms, 1,296 k-points) to 5.7 min (48 atoms, 6×6×6 k-mesh) on 16 vCPUs (AMD EPYC), summing to 18 min.", "r²SCAN relaxation in a fixed cell, 8 runs (48 atoms, 3×3×3 k-mesh): from 33 s to 74 s (both of those: 4 steps) on 16 vCPUs (AMD EPYC), summing to 7.0 min.", "Together these used 6.8 vCPU-hours.", "Its runs, timed or not, include those on the perfect crystal, but not any shared ones behind its elements' energies and its competing phases."]}}